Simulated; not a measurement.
{"formula": "PbHg2S2I2", "space_group": "P4/mbm", "property": "effective masses", "method": {"name": "r²SCAN+rVV10 without spin–orbit coupling or phonons, as the bare bands' conductivity masses, averaged over each edge's carriers at 300 K", "program": "The DFT code and BoltzTraP2 26.3.1", "known_error": "Without spin–orbit coupling, masses in compounds of Tl, Pb, Bi, Po or At can be far off, and in our tests on two lead chalcogenides were about four times the measured ones or more."}, "notes": ["A carrier's mass is the harmonic mean over directions.", "The distance to the next band is the least at one k-point, among the states within 0.1 eV of the edge.", "Spin–orbit coupling on its heavy atoms can change the masses markedly.", "Spin–orbit coupling splits a degenerate valence top, and can make the holes' density-of-states mass lighter.", "The remaining notes are on the crystal's structure and ground state.", "Without spin–orbit coupling, the gap in r²SCAN+rVV10 of a compound of Pb, Bi or Po can be far wider than the real one, as it is in PbTe and Bi₂Te₃.", "With spin–orbit coupling a gap in r²SCAN+rVV10 is usually too narrow, so it needn't be nearer the real one than the gap without."], "caution": "Some of these results are doubtful; see the notes after them.", "values": {"electron_mass_mₑ": 0.31, "electron_masses_by_direction_mₑ": {"in the ab plane": 0.28, "along c": 0.43}, "electron_density_of_states_mass_mₑ": 0.31, "effective_density_of_conduction_states_at_300_K_per_cm3": 4.3e+18, "conduction_bottom_at": "Γ", "distance_to_the_next_conduction_band_eV": 0.17, "hole_mass_mₑ": 1.7, "hole_masses_by_direction_mₑ": {"in the ab plane": 3.4, "along c": 0.82}, "hole_density_of_states_mass_mₑ": 3.5, "effective_density_of_valence_states_at_300_K_per_cm3": 1.6e+20, "valence_top_at": "A", "distance_to_the_next_valence_band_eV": 0.0}, "structure": {"cell": {"a": 13.591, "c": 4.593}, "sites": [["Pb", "4g", 0.1339, 0.6339, 0], ["Hg", "8j", 0.0873, 0.1677, 0.5], ["S", "8j", 0.0743, 0.7627, 0.5], ["I", "2a", 0, 0, 0], ["I", "2c", 0, 0.5, 0.5], ["I", "4g", 0.3086, 0.8086, 0]], "relaxed_in": "r²SCAN+rVV10", "starting_structure": "a calculated one from the Materials Project"}, "ground_state": {"method": "r²SCAN+rVV10", "program": "dft", "energy_above_hull_meV_per_atom": 0, "magnetic_order": "none"}, "notes_on_the_results": {"notes": ["Two bands meet at the valence top, to within 5 meV.", "With spin–orbit coupling the valence top is at Γ, so the holes' masses may differ from these.", "The remaining notes are on the crystal's structure and ground state.", "The ground state's band edges weren't searched for again with spin–orbit coupling, so its gap with that may be too wide."]}, "run_times": {"this_property": ["r²SCAN+rVV10 single point with band energies, 6 runs (28 atoms, 12 k-points): from 30 s (bands at 15 k-points) to 3.6 min (bands at 235 k-points) on 16 vCPUs, summing to 8.7 min.", "r²SCAN+rVV10 single point with band energies (28 atoms, 12 k-points, bands at 1 k-point): 27 s on 4 vCPUs (Intel Xeon).", "BoltzTraP2, band interpolation and Boltzmann transport (28 atoms, 10 bands, 433 irreducible k-points): 9 s on 4 vCPUs (AMD EPYC).", "Together these used 2.4 vCPU-hours."]}}